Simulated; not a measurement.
{"formula": "TaFeRuPt", "space_group": "Pmmm", "property": "relaxed structure and formation energy", "method": {"name": "r²SCAN", "program": "dft", "known_error": "On magnetic metals in our tests, it missed measured formation enthalpies by 0.08 eV per atom and volumes by 2% on average. Its competing phases and elements may have used any of our builds. Put on one zero, their energies agreed within 0.13 meV per atom in nine of ten, but about one magnetic run in fifty ended in another state."}, "notes": ["A learned potential took the relaxation's first steps, and DFT finished it. No distortion of lower symmetry was looked for, except any that an order of spins or orbitals brings, so the crystal may be unstable against one.", "The values with spin–orbit coupling rest on a further run, with no atom moved and the spins started along c. All the others leave it out.", "The hull is built from a list of measured and predicted phases of these elements, in the same method. Most of those were relaxed by a learned potential and then loosely by DFT, which in a few left the potential's cell as it was.", "In our tests the cohesive energies of 22 transition metals missed by 0.4 eV per atom on average, and a compound carries its elements' errors in proportion.", "The states at the Fermi level are averaged over about 0.1 eV.", "Our list of phases has no other structure of this formula, so none was compared.", "r²SCAN puts the magnetic metals Cr, Fe and Co too low in energy beside many of their compounds, so one that has been made can seem unstable, most of all where that element is among its competing phases. In our tests, the formation energies of CoSb, Co₂P, Zr₂Co, HfCo₂, FeGe, FeSi and Cr₃Si lay about 0.1 to 0.2 eV per atom above measured ones, but those of Pt's alloys with Cr or Fe (CrPt₃, FePt, FePt₃ and Fe₃Pt) lay about as far below.", "r²SCAN can give a metal moments that are too large, or that the real one lacks, and can choose the wrong order."], "values": {"formation_energy_eV_per_atom": -0.424, "energy_above_hull_meV_per_atom": 40, "cohesive_energy_eV_per_atom": 6.57, "band_gap_eV": 0.0, "states_at_fermi_level_per_eV_per_atom": 0.44, "unenhanced_sommerfeld_coefficient_mJ_per_K2_per_mol_of_atoms": 1.03, "density_g_per_cm3": 15.23, "volume_Å3_per_atom": 14.53, "magnetic_order": "ferromagnetic", "kind_of_order_is_decided_in_this_method": true, "net_moment_μB_per_formula_unit": 2.7, "formation_energy_with_spin_orbit_eV_per_atom": -0.425, "band_gap_with_spin_orbit_eV": 0.0, "states_at_fermi_level_with_spin_orbit_per_eV_per_atom": 0.45, "dimensions_of_bonding": 3, "is_polar": false, "nearest_neighbours_Å": {"Fe–Pt": 2.67, "Ta–Ru": 2.67}, "neighbours": {"Ta": "4 Ru at 2.67 Å, 4 Pt at 2.75 Å and 4 Fe at 2.80 Å [cuboctahedron]", "Fe": "4 Pt at 2.67 Å, 4 Ru at 2.75 Å and 4 Ta at 2.80 Å [cuboctahedron]", "Ru": "4 Ta at 2.67 Å, 4 Fe at 2.75 Å and 4 Pt at 2.80 Å [cuboctahedron]", "Pt": "4 Fe at 2.67 Å, 4 Ta at 2.75 Å and 4 Ru at 2.80 Å [cuboctahedron]"}, "shortest_distances_of_other_pairs_Å": {"Ta–Ta": 3.71, "Fe–Fe": 3.71, "Ru–Ru": 3.71, "Pt–Pt": 3.71}, "lowest_mixture_of_other_formulas": [{"formula": "TaFeRu2", "space_group": "Fm-3m", "share_of_atoms": 0.467, "formation_energy_eV_per_atom": -0.312, "structure_is_from": "the Materials Project"}, {"formula": "TaPt2", "space_group": "Cmcm", "share_of_atoms": 0.35, "formation_energy_eV_per_atom": -0.817, "structure_is_from": "the Materials Project"}, {"formula": "Fe8Pt", "space_group": "R-3", "share_of_atoms": 0.15, "formation_energy_eV_per_atom": -0.118, "structure_is_from": "our own calculations"}, {"formula": "TaRu", "space_group": "P2/m", "share_of_atoms": 0.033, "formation_energy_eV_per_atom": -0.429, "structure_is_from": "our own calculations"}], "energy_above_that_mixture_meV_per_atom": 40}, "structure": {"cell": {"a": 3.713, "b": 3.845, "c": 4.071}, "sites": [["Ta", "1a", 0, 0, 0], ["Fe", "1g", 0, 0.5, 0.5], ["Ru", "1f", 0.5, 0.5, 0], ["Pt", "1d", 0.5, 0, 0.5]], "relaxed_in": "r²SCAN", "before_relaxation": {"source": "a calculated one from the Alexandria database", "space_group": "Pmmm", "cell": {"a": 3.793, "b": 3.852, "c": 4.004}, "sites": [["Ta", "1a", 0, 0, 0], ["Fe", "1g", 0, 0.5, 0.5], ["Ru", "1f", 0.5, 0.5, 0], ["Pt", "1d", 0.5, 0, 0.5]]}}, "notes_on_the_results": {"notes": ["The formation energy is relative to bcc Ta, ferromagnetic bcc Fe, hcp Ru and fcc Pt."]}, "run_times": {"relaxation_and_ground_state": ["The learned potential PET-OMat, first guess at the structure, which DFT may not use (4 atoms): 10 s on 4 vCPUs (AMD EPYC).", "r²SCAN single point, 16 runs: from 7 s (4 atoms, 150 k-points, spin-polarised) to 24 s (8 atoms, 360 k-points, spin-polarised, light settings) on 4 vCPUs (AMD EPYC), summing to 4.0 min.", "r²SCAN single point, 2 runs (spin-polarised): 13 s (16 atoms, 196 k-points, light settings) and 25 s (8 atoms, 1,872 k-points) on 16 vCPUs (AMD EPYC).", "r²SCAN relaxation, 5 runs (spin-polarised): from 12 s (4 atoms, 640 k-points, 6 steps) to 23 s (4 atoms, 3,744 k-points, 5 steps) on 16 vCPUs (AMD EPYC), summing to 82 s.", "r²SCAN single point with band energies (4 atoms, 3,744 k-points, bands at 576 k-points, spin-polarised): 16 s on 16 vCPUs (AMD EPYC).", "r²SCAN single point with density of states (4 atoms, 2,662 k-points, spin-polarised): 14 s on 16 vCPUs (AMD EPYC).", "r²SCAN+SOC single point with density of states (4 atoms, 2,662 k-points): 34 s on 16 vCPUs (AMD EPYC).", "Together these used 66 vCPU-minutes."]}}